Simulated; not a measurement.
{"formula": "TiSe", "space_group": "P6_3/mmc", "property": "barrier to an atom's migration", "of": {"atom": "Se", "mechanism": "vacancy", "path": "the easiest"}, "method": {"name": "a search for hops in the learned potential PET-OMat, which gave no path to be calculated in r²SCAN", "program": "UPET 0.3.1 and ASE 3.30", "known_error": "Nonmetals' vacancies in metals weren't tested against measurements, but plain r²SCAN missed 15 measured barriers of other vacancies by 0.12 eV on average; none of those tests was on a magnet."}, "notes": ["Within one search, any second potential only recalculates the energies, with no atom moved, and its figures aren't given here.", "The remaining notes are on the crystal's structure and ground state.", "A real form can lie above another if it is made at high pressure or temperature. DFT can also misrank two forms, as r²SCAN puts rutile above anatase, and hcp Co above bcc.", "A non-collinear magnetic order, of which none was calculated, may be lower.", "Without a U, r²SCAN can turn an insulating sulfide or selenide with moments into a metal, as r²SCAN did GaV₄S₈ in our tests, though most such metals had no gap in HSE06 either."], "caution": "Some of these results are doubtful; see the notes after them.", "values": {"barrier_eV": null}, "structure": {"cell": {"a": 3.549, "c": 6.62}, "sites": [["Ti", "2a", 0, 0, 0], ["Se", "2c", "1/3", "2/3", 0.25]], "relaxed_in": "r²SCAN", "starting_structure": "a measured one from the Crystallography Open Database"}, "ground_state": {"method": "r²SCAN", "program": "dft", "energy_above_hull_meV_per_atom": 34, "magnetic_order": "antiferromagnetic"}, "notes_on_the_results": {"notes": ["No barrier is given, since the perfect crystal is unstable in the learned potential PET-OMat: relaxed from small random shifts, its atoms end up to 0.3 Å from their sites, and its energy falls by 24 meV per atom, which is too far for the search to follow hops between those sites. That rests on structures that the potential relaxed and DFT didn't.", "The remaining notes are on the crystal's structure and ground state.", "Its volume ends 6% larger and its cell's c ends 6% longer than in the measured structure from which it began, which is beyond the usual error.", "The crystal lies 34 meV per atom above another structure of this formula, one built by analogy with a form of TiS, in space group P-6m2.", "Only some starts reach its moments, and DFT often gives such a metal moments that the real one lacks, so this one's may not be real.", "In its magnetic order, a distortion strains the crystal by up to 0.4%, which is averaged out in the structure that is given."]}, "run_times": {"this_property": ["The learned potential PET-OMat, relaxations and nudged elastic bands for a vacancy's hops, unfinished (47 atoms): 14 s on 16 vCPUs (AMD EPYC)."]}}